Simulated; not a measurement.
{"formula": "La6ZnSn2", "space_group": "P-62m", "property": "orbital make-up of the electronic states", "method": {"name": "r²SCAN, with Löwdin's projections of the states", "program": "our DFT code", "known_error": "In our tests on 61 crystals, our DFT code and VASP agreed within 0.05 eV on a centre and 1 point on a share nine times in ten, but another choice of orbitals often changes a share by 10 to 60% of itself, and typically moves a centre by 0.1 eV, or by 0.3 for an early metal's d and 0.7 for a metal's p."}, "notes": ["Our DFT code projects the states on free atoms' orbitals, made orthogonal by Löwdin's method, and our own script averages over energy, so counts and shares are approximate.", "A shell's centre is the mean energy of the middle 80% of its filled states, over all its element's atoms, and its marks are the means around their 10% and 90% points. Its count includes its share of the bonds, so a formally empty shell has one too.", "In our tests against measurement (in arXiv:1505.05245 and arXiv:2007.11150), r²SCAN put the d states of Zn and Cd 1.6 to 3.2 eV too high.", "Energies are from the Fermi level, and states are counted down to −12 eV, or −17 for La 5d, Zn 3d, Sn 5s and Sn 5p. A shell may have gaps between its marks, so its centre is a mean and needn't be a level. Weight in a distant band can pull a mark far out, and the centre too.", "Densities of states are of both spins, and are converged to about 5%, except beside narrow peaks and in dips. Those at the Fermi level are averaged over about 0.1 eV, so beside a steep edge they take in its tail.", "The rest of the states lies in shells that aren't named, such as most elements' outer s, or in no orbital, as between the atoms. Most metals' empty p shells aren't projected on, so their neighbours' counts and shares take in part of that weight.", "The d shell of La is wide enough to take in part of the neighbours' states, so its weight in the filled states and at the Fermi level can be too high.", "The f shell of La is empty in the free atom, so its count is mixed in from other states, and its weight in the filled states and at the Fermi level depends much on the projection.", "These states are calculated without spin–orbit coupling, which would split Sn 5p.", "The remaining notes are on the crystal's structure and ground state.", "r²SCAN can give a metal moments that are too large, or that the real one lacks, and can choose the wrong order."], "caution": "The crystal's structure or ground state is in some doubt; see the notes after the results.", "structure": {"cell": {"a": 8.377, "c": 4.795}, "sites": [["La", "3f", 0.4378, 0, 0], ["La", "3g", 0.7802, 0, 0.5], ["Zn", "1a", 0, 0, 0], ["Sn", "2d", "1/3", "2/3", 0.5]], "relaxed_in": "r²SCAN", "starting_structure": "a calculated one from the Alexandria database"}, "values": {"filled_shells": {"La 5d": {"electrons_per_atom": 2.3, "centre_eV": -1.37, "lower_mark_eV": -4.4, "upper_mark_eV": -0.3}, "La 4f": {"electrons_per_atom": 0.1, "centre_eV": -0.97, "lower_mark_eV": -3.1, "upper_mark_eV": -0.2}, "Zn 3d": {"electrons_per_atom": 9.9, "centre_eV": -7.13, "lower_mark_eV": -7.2, "upper_mark_eV": -7.0}, "Sn 5s": {"electrons_per_atom": 1.3, "centre_eV": -7.07, "lower_mark_eV": -7.4, "upper_mark_eV": -6.7}, "Sn 5p": {"electrons_per_atom": 3.0, "centre_eV": -1.75, "lower_mark_eV": -2.6, "upper_mark_eV": -0.9}}, "states_at_the_fermi_level_per_eV_per_atom": 0.73, "mean_states_per_eV_per_atom_in_ranges_from_the_fermi_level": {"−1.5 to 0 eV": 0.95, "−0.3 to 0 eV": 0.61, "0 to 0.3 eV": 1.06, "0 to 1.5 eV": 1.34}, "shares_at_the_fermi_level_percent": {"La 5d": 74, "La 4f": 8, "Sn 5p": 5, "the rest": 13}, "states_at_the_fermi_level_per_eV_per_atom_of_its_element": {"La 5d": 0.81, "La 4f": 0.088, "Zn 3d": 0.017, "Sn 5s": 0.013, "Sn 5p": 0.17}}, "ground_state": {"method": "r²SCAN", "program": "our DFT code", "energy_above_hull_meV_per_atom": 6, "magnetic_order": "ferromagnetic"}, "notes_on_the_results": {"notes": ["Within 1.5 eV of the Fermi level the density of states, per eV and atom and averaged over about 0.1 eV, is highest (2.79) at the upper end of that range. Within 1.5 eV of the Fermi level it is lowest (0.58) at −0.15 eV.", "The remaining notes are on the crystal's structure and ground state.", "Started from a learned potential's guess instead, DFT relaxes the crystal into another form, with space group P-62m and 33.15 Å³ per atom, which is 4 meV per atom lower."]}, "run_times": {"this_property": ["Our DFT code, r²SCAN single point with density of states (9 atoms, 200 k-points, 1,134-point k-mesh for the density of states, spin-polarised): 76 s on 16 vCPUs (AMD EPYC)."]}}